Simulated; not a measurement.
{"series": "Core levels after adsorption of the carboxylic acids, RCOOH, on bare CoSi₂(111), ending in a Si–Co–Si trilayer", "what_changes": "the group R", "about": "These values are gathered from the members' own records, and the series may have further members that aren't given here. A pair of members is compared in the methods that have both. The methods disagree on it if two put it in opposite orders, each by more than any stated margin, and it's otherwise too close to tell if one is within that margin. Signs are counted likewise. A percentage is null where the mean size is within the margin. Agreement between methods doesn't show that they're right.", "quantities": [{"quantity": "O 1s binding energy from the Fermi level, in eV", "methods_and_checks": ["Plane-wave PAW DFT in VASP 6.6.1, as the difference of total energies with and without a core hole, corrected on a surface for the hole's periodic images. Each functional takes the same structure, which r²SCAN+rVV10 in our DFT code relaxed, mostly from a learned potential's proposal. Each element's binding energies are tied to one measured line, so the functionals' agreement on their size shows little, and it's their changes between members that test them. The runs have a frozen core, and on our test molecules r²SCAN's 2p shifts of Al, Si, P and S were on average 6 to 7% larger than all-electron PySCF's, by up to 0.6 eV, and some metals' were off by as large a share or more. A small shift whose initial- and final-state parts nearly cancel can be off by a larger one. A member with unlike atoms of an element gives the sort that its note names. Unless the quantity names an element, that atom can be of another element from one member to the next, as the one that binds comes first. Outside metals each face has its own zero, its vacuum level, so a change of binding energy between faces includes that of their potentials, and spectra wouldn't show it as it stands. Members can differ in their site and coverage, and their own records have the known errors."], "members": [{"member": "HCOOH", "note": "1s of O in HCOOH, bonded to C, and to Si of the surface; its sort is unchecked against measurements", "r²SCAN": 533.13, "RPBE": 532.98, "PBEsol": 533.1}, {"member": "AcOH", "note": "1s of O in AcOH, bonded to C, and to Si of the surface; its sort is unchecked against measurements", "r²SCAN": 533.12, "RPBE": 532.97, "PBEsol": 533.11}, {"member": "EtCOOH", "note": "1s of O in EtCOOH, bonded to C, and to Si of the surface; its sort is unchecked against measurements", "r²SCAN": 533.14, "RPBE": 532.99, "PBEsol": 533.13}, {"member": "CF3COOH", "note": "1s of O in CF3COOH, bonded to C, and to Si of the surface; its sort is unchecked against measurements", "r²SCAN": 531.88, "RPBE": 531.81, "PBEsol": 531.97}], "agreement": {"margin": 0.1, "all methods": {"on_each_member's_sign": {"agree": 4, "disagree": 0}, "on_each_pair's_order": {"agree": 3, "disagree": 0, "too_close_to_tell": 3}}, "RPBE against r²SCAN": {"on_each_member's_sign": {"agree": 4, "disagree": 0}, "on_each_pair's_order": {"agree": 3, "disagree": 0, "too_close_to_tell": 3}, "mean_difference": -0.13, "mean_absolute_difference_as_percent_of_the_mean_size": 0.0, "mean_absolute_difference_in_changes_between_members_as_percent_of_their_mean_size": 6.3}, "PBEsol against r²SCAN": {"on_each_member's_sign": {"agree": 4, "disagree": 0}, "on_each_pair's_order": {"agree": 3, "disagree": 0, "too_close_to_tell": 3}, "mean_difference": 0.01, "mean_absolute_difference_as_percent_of_the_mean_size": 0.0, "mean_absolute_difference_in_changes_between_members_as_percent_of_their_mean_size": 9.5}}}, {"quantity": "shift of the named atom's line from the free molecule's, in eV", "methods_and_checks": ["Plane-wave PAW DFT in VASP 6.6.1, as the difference of total energies with and without a core hole, corrected on a surface for the hole's periodic images. Each functional takes the same structure, which r²SCAN+rVV10 in our DFT code relaxed, mostly from a learned potential's proposal. Each element's binding energies are tied to one measured line, so the functionals' agreement on their size shows little, and it's their changes between members that test them. The runs have a frozen core, and on our test molecules r²SCAN's 2p shifts of Al, Si, P and S were on average 6 to 7% larger than all-electron PySCF's, by up to 0.6 eV, and some metals' were off by as large a share or more. A small shift whose initial- and final-state parts nearly cancel can be off by a larger one. A member with unlike atoms of an element gives the sort that its note names. Unless the quantity names an element, that atom can be of another element from one member to the next, as the one that binds comes first. Outside metals each face has its own zero, its vacuum level, so a change of binding energy between faces includes that of their potentials, and spectra wouldn't show it as it stands. Members can differ in their site and coverage, and their own records have the known errors."], "members": [{"member": "HCOOH", "note": "1s of O in HCOOH, bonded to C, and to Si of the surface; counted from free HCOOH's O bonded to C; its sort is unchecked against measurements", "r²SCAN": -0.46, "RPBE": -0.76, "PBEsol": -0.66}, {"member": "AcOH", "note": "1s of O in AcOH, bonded to C, and to Si of the surface; counted from free AcOH's O bonded to C; its sort is unchecked against measurements", "r²SCAN": 0.23, "RPBE": -0.06, "PBEsol": 0.05}, {"member": "EtCOOH", "note": "1s of O in EtCOOH, bonded to C, and to Si of the surface; counted from free EtCOOH's O bonded to C; its sort is unchecked against measurements", "r²SCAN": 0.38, "RPBE": 0.1, "PBEsol": 0.2}, {"member": "CF3COOH", "note": "1s of O in CF3COOH, bonded to C, and to Si of the surface; counted from free CF3COOH's O bonded to C; its sort is unchecked against measurements", "RPBE": -2.41, "PBEsol": -2.31}]}, {"quantity": "C 1s binding energy from the Fermi level, in eV", "methods_and_checks": ["Plane-wave PAW DFT in VASP 6.6.1, as the difference of total energies with and without a core hole, corrected on a surface for the hole's periodic images. Each functional takes the same structure, which r²SCAN+rVV10 in our DFT code relaxed, mostly from a learned potential's proposal. Each element's binding energies are tied to one measured line, so the functionals' agreement on their size shows little, and it's their changes between members that test them. The runs have a frozen core, and on our test molecules r²SCAN's 2p shifts of Al, Si, P and S were on average 6 to 7% larger than all-electron PySCF's, by up to 0.6 eV, and some metals' were off by as large a share or more. A small shift whose initial- and final-state parts nearly cancel can be off by a larger one. A member with unlike atoms of an element gives the sort that its note names. Unless the quantity names an element, that atom can be of another element from one member to the next, as the one that binds comes first. Outside metals each face has its own zero, its vacuum level, so a change of binding energy between faces includes that of their potentials, and spectra wouldn't show it as it stands. Members can differ in their site and coverage, and their own records have the known errors."], "members": [{"member": "HCOOH", "note": "1s of C in HCOOH, bonded to H and 2 O; its sort is unchecked against measurements", "r²SCAN": 287.47, "RPBE": 287.25, "PBEsol": 287.34}, {"member": "AcOH", "note": "1s of C in AcOH, bonded to 2 O and C; its sort is unchecked against measurements", "r²SCAN": 287.72, "RPBE": 287.47, "PBEsol": 287.63}, {"member": "EtCOOH", "note": "1s of C in EtCOOH, bonded to 2 O and C; its sort is unchecked against measurements", "r²SCAN": 287.64, "RPBE": 287.41, "PBEsol": 287.56}, {"member": "CF3COOH", "note": "1s of C in CF3COOH, bonded to 2 O and C, and to Si of the surface; its sort is unchecked against measurements", "r²SCAN": 287.25, "RPBE": 287.11, "PBEsol": 287.26}], "agreement": {"margin": 0.1, "all methods": {"on_each_member's_sign": {"agree": 4, "disagree": 0}, "on_each_pair's_order": {"agree": 4, "disagree": 0, "too_close_to_tell": 2}}, "RPBE against r²SCAN": {"on_each_member's_sign": {"agree": 4, "disagree": 0}, "on_each_pair's_order": {"agree": 5, "disagree": 0, "too_close_to_tell": 1}, "mean_difference": -0.21, "mean_absolute_difference_as_percent_of_the_mean_size": 0.1, "mean_absolute_difference_in_changes_between_members_as_percent_of_their_mean_size": 21.5}, "PBEsol against r²SCAN": {"on_each_member's_sign": {"agree": 4, "disagree": 0}, "on_each_pair's_order": {"agree": 4, "disagree": 0, "too_close_to_tell": 2}, "mean_difference": -0.0725, "mean_absolute_difference_as_percent_of_the_mean_size": 0.0, "mean_absolute_difference_in_changes_between_members_as_percent_of_their_mean_size": 27.2}}}, {"quantity": "shift from the substrate's own line, of a surface atom that the species has changed, in eV", "methods_and_checks": ["Plane-wave PAW DFT in VASP 6.6.1, as the difference of total energies with and without a core hole, corrected on a surface for the hole's periodic images. Each functional takes the same structure, which r²SCAN+rVV10 in our DFT code relaxed, mostly from a learned potential's proposal. Each element's binding energies are tied to one measured line, so the functionals' agreement on their size shows little, and it's their changes between members that test them. The runs have a frozen core, and on our test molecules r²SCAN's 2p shifts of Al, Si, P and S were on average 6 to 7% larger than all-electron PySCF's, by up to 0.6 eV, and some metals' were off by as large a share or more. A small shift whose initial- and final-state parts nearly cancel can be off by a larger one. A member with unlike atoms of an element gives the sort that its note names. Unless the quantity names an element, that atom can be of another element from one member to the next, as the one that binds comes first. Outside metals each face has its own zero, its vacuum level, so a change of binding energy between faces includes that of their potentials, and spectra wouldn't show it as it stands. Members can differ in their site and coverage, and their own records have the known errors."], "members": [{"member": "HCOOH", "note": "2p3/2 of surface Si bonded to 3 Co and 3 Si, and to O of the species; its sort is unchecked against measurements", "r²SCAN": 0.33, "RPBE": 0.28, "PBEsol": 0.28}, {"member": "AcOH", "note": "2p3/2 of surface Si bonded to 3 Co and 3 Si, and to O of the species; its sort is unchecked against measurements", "r²SCAN": 0.34, "RPBE": 0.3, "PBEsol": 0.3}, {"member": "EtCOOH", "note": "2p3/2 of surface Si bonded to 3 Co and 3 Si, and to O of the species; its sort is unchecked against measurements", "r²SCAN": 0.34, "RPBE": 0.3, "PBEsol": 0.3}, {"member": "CF3COOH", "note": "2p3/2 of surface Si bonded to 3 Co and 2 Si, and to O of the species; its sort is unchecked against measurements", "r²SCAN": 0.37, "RPBE": 0.32, "PBEsol": 0.32}], "agreement": {"margin": 0.1, "all methods": {"on_each_member's_sign": {"agree": 4, "disagree": 0}, "on_each_pair's_order": {"agree": 0, "disagree": 0, "too_close_to_tell": 6}}, "RPBE against r²SCAN": {"on_each_member's_sign": {"agree": 4, "disagree": 0}, "on_each_pair's_order": {"agree": 0, "disagree": 0, "too_close_to_tell": 6}, "mean_difference": -0.045, "mean_absolute_difference_as_percent_of_the_mean_size": 13.0, "mean_absolute_difference_in_changes_between_members_as_percent_of_their_mean_size": null}, "PBEsol against r²SCAN": {"on_each_member's_sign": {"agree": 4, "disagree": 0}, "on_each_pair's_order": {"agree": 0, "disagree": 0, "too_close_to_tell": 6}, "mean_difference": -0.045, "mean_absolute_difference_as_percent_of_the_mean_size": 13.0, "mean_absolute_difference_in_changes_between_members_as_percent_of_their_mean_size": null}}}]}